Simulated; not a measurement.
{"property": "core-level binding energies and their shifts (XPS)", "surface": "β-Si₃N₄(0001) with 6.0 NH₂ and 6.0 NH per nm²", "species": "CF3COOH (trifluoroacetic acid), after a reaction on the surface. It is split into C2F3O2 (with no bond to the surface) and H (bonded to the surface's N). Within the adsorbate 1 O–H bond opened.", "structure_from": "r²SCAN+rVV10 in our DFT code relaxed it, after a search with a learned potential. That search was for the whole adsorbate and met this product on the way, so other products may lie lower, and the barrier to it wasn't calculated. In that functional it lies at -1.23 eV from the clean slab and the free adsorbate.", "series": ["Core levels of the products of the adsorption of the carboxylic acids, RCOOH, on β-Si₃N₄(0001) with 6.0 NH₂ and 6.0 NH per nm², changing the group R", "Core levels of the products of the adsorption of CF3COOH on the metals, nitrides and oxides that meet in selective deposition, changing the surface"], "slab": "The slab was cut from the bulk crystal, with five atomic planes. Its lowest layers are held at the bulk's places, and their cut bonds are capped with H. Its top was annealed with the learned potential PET-MAD-S 1.6, and r²SCAN+rVV10 then chose among several forms. Here its cell has 45 Si, 69 N, 46 H, 2 O, 2 C and 3 F in all, on 1.50 nm², which makes 0.67 of the added species per nm². The crystal's own narrow channels run straight through the slab, to its held back.", "definition": "A binding energy is the energy that takes one electron out of that atom's core shell, with the other electrons relaxed and the nuclei held, as in the main line of an X-ray photoelectron spectrum (XPS). It counts from the clean face's vacuum level, with the substrate's own lines held where they are on the clean face, as spectra are aligned in practice. A measured spectrum counts from the sample's Fermi level, and so lies several eV lower, so it's the distances between the lines here, the substrate's included, that compare with one. A shift is this line less the other, so that a positive one is a higher binding energy. Its initial-state part is the change in the depth of the shell's Kohn–Sham level without a hole, and its final-state part is the rest, which is negative where the hole is better screened. Satellites, multiplets and vibrations are left out.", "method": "Plane-wave PAW DFT in VASP 6.6.1, in r²SCAN, HSE06 and PBEsol, all on that one structure, with a cutoff of 450 eV, real-space projectors, Gaussian smearing of 0.05 eV, the Γ point, and the Coulomb kernel cut off across the vacuum. The PAW files are Si_GW, N_GW, H, O, C and F. Each energy is the difference of two self-consistent total energies, with and without the hole (ΔSCF). The hole is spherical and has no spin, and the rest of the core is frozen. The runs have no spin. The electron leaves the slab. Our own classical correction turns the thin slab, with a hole in every cell, into a thick solid with one hole. It treats the hole as a charge in a layered dielectric (after Komsa and Pasquarello, Phys. Rev. Lett. 110, 095505, 2013), whose permittivity is the slab's own answer to a field in r²SCAN. With a hole the bands' fillings are held, with few or no empty bands, so VASP's warnings of too few bands and of their order are expected. The energy is minimised until a step gains under 3 meV, or for at most 16 steps (twice, if those still gain over 30), in PBEsol from the ground state's orbitals, and then in each other functional from the last one's. That aims at the state which grows out of the ground state, though where the hole pulls an empty level down, electrons can drift into it. Charges are Bader's, from critic2, and count the hole's own. They're only a rough guide to a shift, since a hole makes its atom's basin swell, and the border between two atoms of one element moves easily. So a species' gain of Bader electrons overstates what the hole draws from the slab, most of all where its atom is bonded to the surface. A bond here is a distance within about 0.4 Å of the sum of two covalent radii.", "scale": "The calculation gives only differences, so each functional is made to match one measured line of each element, which no shift depends on: F 1s at 694.31 eV in HF gas (as given by Beach, 1985); O 1s at 539.9 eV in H2O gas (as given by Ozaki et al., 2016); C 1s at 290.84 eV in CH4 gas (as given by Wang and Chong, 2025); N 1s at 405.52 eV in NH3 gas (as given by Jana and Herbert, 2023); Si 2p3/2 at 107.1 eV in SiH4 gas (our estimate from the 107.3 eV that Ozaki et al., 2016 give for Si 2p, which we take for the doublet's centre).", "known_errors": "Our lab check was on OH, water and small molecules on oxides, half of them on TiO₂. r²SCAN missed 14 measured shifts between two lines of one element in one sample by 0.30 eV on average, or 11% of their mean size (HSE06 by 0.31 eV and PBEsol by 0.29 eV), and by 1.1 at most, and had the right sign in 14 of the 14 of 0.2 eV or more. It missed 4 distances between lines of unlike elements by 0.34 eV on average, or 0.16% (HSE06 by 0.26 eV and PBEsol by 0.53 eV), and by 0.5 at most. That met our own marks. It had no case like this one, with such a species on this sort of substrate, so these values' errors may be larger. On the molecules by which we chose the PAW files, r²SCAN's shifts differed on average from those of all-electron PySCF, whose whole core relaxes, by 0.03 eV for F (3%; 8 molecules; 0.01 eV in the final-state part alone), 0.03 eV for O (2%; 8 molecules; 0.05 eV in the final-state part alone), 0.05 eV for C (1%; 10 molecules; 0.03 eV in the final-state part alone), 0.04 eV for N (1%; 8 molecules; 0.02 eV in the final-state part alone) and 0.18 eV for Si (7%; 6 molecules; 0.11 eV in the final-state part alone). In tests on a few insulators and semiconductors, a line moved by 0.03 eV on average and 0.16 at most with the holes twice as far apart, at the same coverage (21 holes, in PBEsol); by 0.03 eV on average and 0.10 at most with a thicker slab (9 holes, in PBEsol); by 0.01 eV on average and 0.08 at most with a finer k-mesh (15 holes, in PBEsol); by 0.03 eV on average and 0.13 at most with a cutoff of 600 eV and exact projectors (9 holes, in r²SCAN). Between our thin slabs of one compound, the distance of the substrate's own lines from each other varies by up to about 0.4 eV (0.7 in SrTiO₃). No shift of a surface species from a free molecule was checked against measurements, and such a one also has the error of the face's vacuum level. The lines are for this coverage, and include the field of the species in the other cells. In three PBEsol tests outside metals, a quarter of the coverage moved a line by 0.14 to 0.37 eV, or 14 to 27% of the species' change to the vacuum level. A line also depends on its structure: bonds 0.02 Å shorter moved one molecule's Hf 4f by 0.22 eV.", "substrate": {"about": "Its own lines are of a hole on one atom near the clean slab's middle, which is only 4 Å under its outermost atoms, moved by their initial-state shifts to the mean of that element's atoms there.", "binding_energy_eV": {"Si 2p3/2": {"r²SCAN": 104.67, "HSE06": 104.68, "PBEsol": 104.55}, "N 1s": {"r²SCAN": 400.42, "HSE06": 400.44, "PBEsol": 400.55}}, "standard_deviation_of_those_atoms'_levels_in_r²SCAN_eV": {"Si": 0.05, "N": 0.1}, "electronic_permittivity_in_the_slab's_middle_in_r²SCAN": 4.0, "change_of_the_vacuum_level_from_the_clean_face's_in_r²SCAN_eV": 1.05}, "lines": [{"line": "F 1s", "atom": "F1", "which_is": "F in C2F3O2 (which has no bond to the surface), bonded to C", "atoms_like_it_with_itself": 3, "bond_lengths_ang": {"C": [1.34]}, "height_over_the_clean_face's_outermost_heavy_atom_ang": 3.0, "binding_energy_eV": {"r²SCAN": 692.05, "HSE06": 692.08, "PBEsol": 692.02}, "shifts": [{"from": "free CF3COOH's F bonded to C", "eV": {"r²SCAN": -2.53, "HSE06": -2.53, "PBEsol": -2.52}, "initial-state_part_in_r²SCAN_eV": -1.52, "final-state_part_in_r²SCAN_eV": -1.01}], "in_r²SCAN": {"bader_charge_without_and_with_the_hole_e": [-0.67, 0.07], "species'_gain_of_bader_electrons_with_the_hole": 0.07, "range_of_the_like_atoms'_initial-state_shifts_from_this_one_eV": [-0.03, 0.06], "correction_for_the_hole's_images_already_included_eV": 2.52}}, {"line": "O 1s", "atom": "O2", "which_is": "O in C2F3O2 (which has no bond to the surface), bonded to C", "atoms_like_it_with_itself": 2, "bond_lengths_ang": {"C": [1.23]}, "hydrogen_bonds": ["accepted from N, 1.95 Å from the H"], "height_over_the_clean_face's_outermost_heavy_atom_ang": 1.7, "binding_energy_eV": {"r²SCAN": 535.19, "HSE06": 535.14, "PBEsol": 535.26}, "shifts": [{"from": "free CF3COOH's O bonded to C", "eV": {"r²SCAN": -4.27, "HSE06": -4.36, "PBEsol": -4.22}, "initial-state_part_in_r²SCAN_eV": -2.66, "final-state_part_in_r²SCAN_eV": -1.61}], "in_r²SCAN": {"bader_charge_without_and_with_the_hole_e": [-1.22, -0.69], "species'_gain_of_bader_electrons_with_the_hole": 0.14, "range_of_the_like_atoms'_initial-state_shifts_from_this_one_eV": [0.0, 0.19], "correction_for_the_hole's_images_already_included_eV": 2.33}}, {"line": "C 1s", "atom": "C3", "which_is": "C in C2F3O2 (which has no bond to the surface), bonded to 2 O and C", "atoms_like_it_with_itself": 1, "bond_lengths_ang": {"O": [1.23, 1.26], "C": [1.56]}, "height_over_the_clean_face's_outermost_heavy_atom_ang": 1.7, "rerun": "So r²SCAN and HSE06 were run again from r²SCAN's own ground state, which stops sooner, with less of that transfer, and those are the values here. Where a transfer is real, the first value may be the better one. PBEsol's correction for the images takes the new dipole too. At first r²SCAN gave 292.21 eV.", "doubt": "Its energy was slow to settle, probably as electrons drifted into a level that the hole pulls down. So every functional's value may include some or all of that transfer, and a measured line may be split, or lie higher. ", "binding_energy_eV": {"r²SCAN": 292.39, "HSE06": 292.61, "PBEsol": 292.24}, "shifts": [{"from": "free CF3COOH's C bonded to 2 O and C", "eV": {"r²SCAN": -4.01, "HSE06": -4.04, "PBEsol": -4.01}, "initial-state_part_in_r²SCAN_eV": -2.54, "final-state_part_in_r²SCAN_eV": -1.47}], "in_r²SCAN": {"bader_charge_without_and_with_the_hole_e": [1.83, 0.62], "species'_gain_of_bader_electrons_with_the_hole": 0.14, "correction_for_the_hole's_images_already_included_eV": 2.35}}, {"line": "C 1s", "atom": "C4", "which_is": "C in C2F3O2 (which has no bond to the surface), bonded to 3 F and C", "atoms_like_it_with_itself": 1, "bond_lengths_ang": {"F": [1.34, 1.34, 1.36], "C": [1.56]}, "height_over_the_clean_face's_outermost_heavy_atom_ang": 2.6, "binding_energy_eV": {"r²SCAN": 295.99, "HSE06": 296.27, "PBEsol": 295.81}, "shifts": [{"from": "free CF3COOH's C bonded to 3 F and C", "eV": {"r²SCAN": -3.14, "HSE06": -3.11, "PBEsol": -3.11}, "initial-state_part_in_r²SCAN_eV": -1.92, "final-state_part_in_r²SCAN_eV": -1.22}], "in_r²SCAN": {"bader_charge_without_and_with_the_hole_e": [1.78, 0.92], "species'_gain_of_bader_electrons_with_the_hole": 0.09, "correction_for_the_hole's_images_already_included_eV": 2.47}}, {"line": "N 1s", "atom": "N5", "which_is": "surface N bonded to 3 H and Si", "atoms_like_it_with_itself": 1, "bond_lengths_ang": {"H": [1.02, 1.05, 1.06], "Si": [1.83]}, "hydrogen_bonds": ["donated to N, 1.82 Å from the H", "donated to O, 1.60 Å from the H"], "height_over_the_clean_face's_outermost_heavy_atom_ang": 0.0, "binding_energy_eV": {"r²SCAN": 404.28, "HSE06": 404.33, "PBEsol": 404.16}, "shifts": [{"from": "the substrate's own line", "eV": {"r²SCAN": 3.86, "HSE06": 3.89, "PBEsol": 3.61}, "initial-state_part_in_r²SCAN_eV": 2.8, "final-state_part_in_r²SCAN_eV": 1.06}], "in_r²SCAN": {"bader_charge_without_and_with_the_hole_e": [-1.55, -1.43], "correction_for_the_hole's_images_already_included_eV": 2.09}}], "agreement_of_the_functionals": {"shifts_whose_sign_they_agree_on": 5, "shifts_whose_sign_they_disagree_on": 0, "their_mean_span": "0.10 eV, or 3% of the shifts' mean size"}, "clean_face's_top_atoms'_binding_energies_in_r²SCAN_eV": ["N bonded to 2 H and Si, 0.0 Å deep: 402.16", "N bonded to H and 2 Si, 1.5 Å deep: 400.95", "N bonded to 3 Si, 1.2 Å deep: 400.59", "N bonded to 3 Si, 2.9 Å deep: 400.64"], "structure": {"about": "In Å, with z along the outward normal. The atoms with lines are numbered, and the rest of the species and the slab's nearest atoms follow.", "cell_ang": [[13.158, 0.0, 0.0], [-6.579, 11.395, 0.0], [0.0, 0.0, 23.0]], "atoms": ["F1 0.00 0.00 0.00", "O2 -2.11 0.93 -1.34", "C3 -2.01 -0.29 -1.33", "C4 -0.90 -0.90 -0.42", "N5 -1.76 -3.38 -3.05", "O -2.69 -1.16 -1.94", "F -1.44 -1.47 0.67", "F -0.20 -1.87 -1.06", "H -1.62 -4.09 -2.34", "H -0.83 -3.03 -3.38", "H -2.20 -2.54 -2.58", "Si -2.52 -4.14 -4.53", "H -3.77 1.10 -2.37", "H -3.72 -1.29 -3.68", "H -0.27 1.47 -2.78", "H 0.89 0.43 -2.22", "H -2.03 1.32 -3.75", "H -4.95 0.01 -2.75", "H 2.20 -2.43 -2.18", "N -1.83 -5.68 -4.53", "N 0.03 -1.90 -4.51", "H -0.25 -1.14 -3.89", "N -4.19 -4.32 -4.27", "N -1.96 -3.32 -5.92", "N -4.60 0.94 -2.92", "N -4.17 -1.61 -4.54", "N 0.38 0.74 -3.04", "H -2.28 -6.32 -3.88", "H -0.33 -6.17 -2.84", "H -2.48 4.01 -2.19", "Si -0.96 -1.89 -5.92", "N -1.80 1.93 -4.53"]}, "run_times": ["the ground state of a slab in VASP, in PBEsol and then r²SCAN and then HSE06, with its answer to a field (167 atoms): 2,503 s on 16 vCPUs (AMD EPYC).", "a core hole of a slab in VASP, in PBEsol and then r²SCAN and then HSE06, 5 runs (167 atoms): 850 to 1,457 s each on 16 vCPUs (AMD EPYC, Intel Xeon).", "a core hole of a slab in VASP, in r²SCAN and then HSE06 (167 atoms): 1,080 s on 16 vCPUs (AMD EPYC)."]}